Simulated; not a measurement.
{"formula": "Al8SbAs7", "space_group": "F-43m", "property": "electronic permittivity and Born charges", "method": {"name": "HSE06 perturbation theory, with the ions held, on the structure from r²SCAN", "program": "dft", "known_error": "In our tests of HSE06 on 19 crystals without moments, the electronic permittivity was typically 2% from the measured one, and at worst 35% too low."}, "notes": ["The indices and the reflectance, at normal incidence, hold well below the gap and above the vibrations, and the polarisability is by Clausius and Mossotti's relation.", "Tensors have x along a and y in the plane of a and b, and a Born tensor is that of the atom at its site's listed position, with a row for each direction of the field. An element's sites are numbered in the structure's order.", "The structure's stability wasn't tested in HSE06.", "The values leave out spin–orbit coupling.", "The remaining notes are on the crystal's structure and ground state.", "The gap in r²SCAN is typically 20 to 30% too narrow, by our tests.", "With spin–orbit coupling a gap in r²SCAN is usually too narrow, so it needn't be nearer the real one than the gap without."], "caution": "Some of these results are doubtful; see the notes after them.", "structure": {"cell": {"a": 11.485}, "sites": [["Al", "16e", 0.13, 0.13, 0.13], ["Al", "16e", 0.6246, 0.6246, 0.6246], ["Sb", "4a", 0, 0, 0], ["As", "4b", 0.5, 0.5, 0.5], ["As", "24g", 0.5004, 0.25, 0.25]], "relaxed_in": "r²SCAN", "starting_structure": "an ordered model of a disordered alloy, made by putting other elements into a structure from the Materials Project or the Crystallography Open Database and relaxing it with the learned potential PET-OMat"}, "values": {"electronic_permittivity": 8.46, "refractive_index": 2.91, "principal_refractive_indices": [2.909, 2.909, 2.909], "birefringence": 0.0, "reflectance_below_the_gap": 0.239, "electronic_polarisability_Å3_per_formula_unit": 64.5, "electronic_permittivity_tensor": [[8.46, 0, 0], [0, 8.46, 0], [0, 0, 8.46]], "born_charges_e": [{"site": "Al1", "mean": 2.05, "tensor": [[2.05, -0.04, -0.04], [-0.04, 2.05, -0.04], [-0.04, -0.04, 2.05]]}, {"site": "Al2", "mean": 2.23, "tensor": [[2.23, -0.03, -0.03], [-0.03, 2.23, -0.03], [-0.03, -0.03, 2.23]]}, {"site": "Sb", "mean": -1.8}, {"site": "As1", "mean": -2.18}, {"site": "As2", "mean": -2.19, "tensor": [[-2.29, 0, 0], [0, -2.14, -0.02], [0, -0.02, -2.14]]}]}, "ground_state": {"method": "r²SCAN", "program": "dft", "energy_above_hull_meV_per_atom": 20, "magnetic_order": "none"}, "notes_on_the_results": {"notes": ["Where the gap without exact exchange is narrow or closed, as it is here, HSE06's electronic permittivity can be far off."]}, "run_times": {"this_property": ["HSE06 single point (16 atoms, 3×3×3 k-mesh): 22 s on 16 vCPUs (AMD EPYC).", "HSE06 DFPT permittivity and Born charges with their ground state (16 atoms, 3×3×3 k-mesh, 6×6×6 k-mesh for the field's response in a reduced basis, 2×2×2 k-mesh for the exact exchange in that response): 7.7 min on 32 vCPUs (AMD EPYC).", "Together these used 4.2 vCPU-hours."]}}